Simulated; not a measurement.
{"formula": "SmBrClF", "space_group": "R3m", "property": "band gap", "method": {"name": "HSE06, without phonons or spin–orbit coupling", "program": "our DFT code"}, "notes": ["Real 4f levels can lie within the gap, and absorb light below it.", "Coordinates of k are in the reciprocal axes of the conventional cell.", "The remaining notes are on the crystal's structure and ground state.", "Sm is calculated as trivalent, with its 4f electrons held in the core, so their moment and levels are left out. Its PAW file is pslibrary's, regenerated with an added f projector that was set by agreement with VASP.", "Sm's empty 4f level may really lie below the conduction band, and narrow the gap."], "values": {"band_gap_eV": 5.23, "gap_type": "indirect", "valence_top_at": "Γ", "conduction_bottom_at": "zone-boundary point k = (0, 0, 1.5)", "least_direct_gap_eV": 5.29, "least_direct_gap_at": "zone-boundary point k = (0, 0, 1.5)"}, "structure": {"cell": {"a": 4.017, "c": 20.129}, "sites": [["Sm", "3a", 0, 0, 0], ["Br", "3a", 0, 0, 0.2358], ["Cl", "3a", 0, 0, 0.4196], ["F", "3a", 0, 0, 0.6669]], "relaxed_in": "r²SCAN+rVV10", "starting_structure": "a calculated one from the Alexandria database"}, "ground_state": {"method": "r²SCAN+rVV10", "program": "our DFT code", "energy_above_hull_meV_per_atom": 11, "band_gap_eV": 4.46, "magnetic_order_without_4f_moments": "none"}, "notes_on_the_results": {"on_the_method": {"known_error": "In our tests on ten ionic halides to which it gave 4 to 6 eV, HSE06 was 1.1 to 2.6 eV narrower than the measured band gap."}}, "run_times": {"this_property": ["Our DFT code, HSE06 single point with band energies (4 atoms, 64 k-points, bands at 2 k-points): 11 s on 16 vCPUs (Intel Xeon)."]}}